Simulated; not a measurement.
{"formula": "AuInSn", "space_group": "P4_2/mmc", "property": "relaxed structure and formation energy", "method": {"name": "r²SCAN", "program": "our DFT code", "known_error": "On alloys and other crystals with few anions or none in our tests, it missed measured formation enthalpies by 0.05 eV per atom and volumes by 1.5% on average. Its competing phases and elements may have used one too. Put on one zero, their energies agreed within 0.13 meV per atom in nine of ten, but about one magnetic run in fifty ended in another state."}, "notes": ["A learned potential took the relaxation's first steps, and DFT finished it. No distortion of lower symmetry was looked for, except any that an order of spins or orbitals brings, so the crystal may be unstable against one.", "The values with spin–orbit coupling rest on a further run, with no atom moved. All the others leave it out. In our tests on six compounds, our DFT code and VASP differed by 0.01 eV per atom on average in the coupling's effect on the formation energy.", "The hull is built from a list of measured and predicted phases of these elements, in the same method. Most of those were relaxed by a learned potential and then loosely by DFT, which in a few left the potential's cell as it was.", "In our tests the cohesive energies of 22 transition metals missed by 0.4 eV per atom on average, and a compound carries its elements' errors in proportion.", "The states at the Fermi level are averaged over about 0.1 eV.", "The formation energy is relative to fcc Au, tetragonal In and grey Sn.", "Our list of phases has no other structure of this formula, so none was compared.", "r²SCAN puts grey tin, the reference for Sn, about 0.1 eV per atom too far below white tin, the metal (against the real difference in Mehl et al., arXiv:2010.07168). So a metal's formation energy can be about 0.1 eV too high for each Sn atom, as our fit to measured intermetallics also finds, with a wide scatter. That changes its energy above the hull only where elemental Sn is a competing phase."], "values": {"formation_energy_eV_per_atom": -0.185, "energy_above_hull_meV_per_atom": 19, "cohesive_energy_eV_per_atom": 3.21, "band_gap_eV": 0.0, "states_at_fermi_level_per_eV_per_atom": 0.34, "unenhanced_sommerfeld_coefficient_mJ_per_K2_per_mol_of_atoms": 0.81, "density_g_per_cm3": 9.74, "volume_Å3_per_atom": 24.46, "magnetic_order": "none", "formation_energy_with_spin_orbit_eV_per_atom": -0.202, "band_gap_with_spin_orbit_eV": 0.0, "states_at_fermi_level_with_spin_orbit_per_eV_per_atom": 0.36, "dimensions_of_bonding": 3, "is_polar": false, "nearest_neighbours_Å": {"Au–In": 2.88, "Au–Sn": 2.88}, "neighbours": {"Au": "4 In at 2.88 Å and 4 Sn at 2.88 Å", "In": "4 Au at 2.88 Å, 2 In at 3.31 Å and 4 Sn at 3.33 Å", "Sn": "4 Au at 2.88 Å, 2 Sn at 3.31 Å and 4 In at 3.33 Å"}, "lowest_mixture_of_other_formulas": [{"formula": "AuIn2", "space_group": "Fm-3m", "share_of_atoms": 0.5, "formation_energy_eV_per_atom": -0.312, "structure_is_from": "the Materials Project"}, {"formula": "Au2Sn3", "space_group": "Pnma", "share_of_atoms": 0.417, "formation_energy_eV_per_atom": -0.115, "structure_is_from": "our own calculations"}, {"formula": "Sn", "share_of_atoms": 0.083}], "energy_above_that_mixture_meV_per_atom": 19}, "structure": {"cell": {"a": 4.705, "c": 6.627}, "sites": [["Au", "2c", 0, 0.5, 0], ["In", "2e", 0, 0, 0.25], ["Sn", "2f", 0.5, 0.5, 0.25]], "relaxed_in": "r²SCAN", "before_relaxation": {"source": "a calculated one from the Alexandria database", "space_group": "P4_2/mmc", "cell": {"a": 4.75, "c": 6.757}, "sites": [["Au", "2c", 0, 0.5, 0], ["In", "2e", 0, 0, 0.25], ["Sn", "2f", 0.5, 0.5, 0.25]]}}, "notes_on_the_results": {"notes": ["The relaxed crystal is itself among the listed phases, one from Alexandria.", "No lower state came from starting with parallel or opposed spins."]}, "run_times": {"relaxation_and_ground_state": ["The learned potential PET-MAD, first guess at the structure, which DFT may not use (6 atoms): 10 s on 4 vCPUs (AMD EPYC).", "Our DFT code, r²SCAN single point, 12 runs: from 7 s (6 atoms, 256 k-points, light settings) to 24 s (12 atoms, 128 k-points, spin-polarised, light settings) on 4 vCPUs (AMD EPYC), summing to 2.6 min.", "Our DFT code, r²SCAN relaxation (6 atoms, 256 k-points, 4 steps): 15 s on 4 vCPUs (AMD EPYC).", "Our DFT code, r²SCAN relaxation (6 atoms, 640 k-points, 5 steps): 11 s on 16 vCPUs (AMD EPYC).", "Our DFT code, r²SCAN single point with band energies (6 atoms, 294 k-points, bands at 157 k-points): 16 s on 4 vCPUs (AMD EPYC).", "Our DFT code, r²SCAN single point with density of states (6 atoms, 108 k-points, 864-point k-mesh for the density of states): 15 s on 4 vCPUs (AMD EPYC).", "Our DFT code, r²SCAN+SOC single point with density of states (6 atoms, 108 k-points, 864-point k-mesh for the density of states): 13 s on 16 vCPUs (AMD EPYC).", "Together these used 21 vCPU-minutes."]}}